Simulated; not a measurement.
{"formula": "CsRb2PbBr5", "space_group": "Immm", "property": "electric field gradients and quadrupole couplings", "method": {"name": "r²SCAN+rVV10", "program": "dft", "known_error": "In our tests on 74 crystals, 83 quadrupole couplings of various elements lay typically 10% from the measured ones, and within 25% four times in five, though small ones can be far off."}, "notes": ["The gradients are for atoms at rest. Vzz is the tensor's principal value of largest size. A coupling is the size of eQVzz/h, for the isotope's tabulated quadrupole moment Q (Stone, IAEA, INDC(NDS)-0833, 2021). A site's number counts its element's sites in the structure's order.", "Spin–orbit coupling is left out, which can move the gradients at and beside Pb. In our tests it moved some heavy elements' by next to nothing, and Bi's in Bi₂Se₃ by over half.", "We haven't compared a gradient at Pb with measurement, so the known error doesn't cover it.", "The remaining notes are on the crystal's structure and ground state.", "Without spin–orbit coupling, the gap in r²SCAN+rVV10 of a halide of Tl or Pb is typically about 10% too narrow.", "With spin–orbit coupling a gap in r²SCAN+rVV10 is usually too narrow, so it needn't be nearer the real one than the gap without."], "caution": "Some of these results are doubtful; see the notes after them.", "structure": {"cell": {"a": 5.715, "b": 8.024, "c": 16.556}, "sites": [["Cs", "2a", 0, 0, 0], ["Rb", "4j", 0.5, 0, 0.2968], ["Pb", "2c", 0.5, 0.5, 0], ["Br", "2d", 0.5, 0, 0.5], ["Br", "8l", 0, 0.254, 0.3671]], "relaxed_in": "r²SCAN+rVV10", "starting_structure": "a calculated one from the Alexandria database"}, "values": {"sites": {"Cs": {"Vzz_1e21_V_per_m2": 2.69, "asymmetry": 0.94, "isotope": "133Cs", "quadrupole_coupling_size_MHz": 0.223, "highest_NQR_line_MHz": 0.043}, "Rb": {"Vzz_1e21_V_per_m2": -2.76, "asymmetry": 0.15, "isotope": "87Rb", "quadrupole_coupling_size_MHz": 8.9, "highest_NQR_line_MHz": 4.47}, "Pb": {"Vzz_1e21_V_per_m2": 4.56, "asymmetry": 0.43}, "Br1": {"Vzz_1e21_V_per_m2": 16.6, "asymmetry": 0.13, "Vzz_axis": "along a (towards a neighbouring Pb)", "isotope": "79Br", "quadrupole_coupling_size_MHz": 124, "highest_NQR_line_MHz": 62.2}, "Br2": {"Vzz_1e21_V_per_m2": 8.79, "asymmetry": 0.55, "Vzz_axis": "along its bonds to Pb and Rb", "isotope": "79Br", "quadrupole_coupling_size_MHz": 65.6, "highest_NQR_line_MHz": 34.5}}}, "ground_state": {"method": "r²SCAN+rVV10", "program": "dft", "energy_above_hull_meV_per_atom": 55, "magnetic_order": "none"}, "notes_on_the_results": {"notes": ["By Löwdin's projections, Br1's p orbital along the axis of Vzz holds 1.66 electrons, and the two across it 1.90 each on average; Br2's p orbital along the axis of Vzz holds 1.79 electrons, and the two across it 1.91 each on average. These counts move charge from anions to cations, so they compare only between sites with like neighbours, and to about 0.03 electron. In our tests such counts followed large changes of a gradient, but not always those of about 10%.", "Where the asymmetry is near 1, Vzz's sign and axis say little."]}, "run_times": {"this_property": ["r²SCAN+rVV10 single point with electric field gradients (9 atoms, 120 k-points): 38 s on 4 vCPUs (Intel Xeon).", "r²SCAN+rVV10 single point (9 atoms, 120 k-points): 47 s on 4 vCPUs (Intel Xeon).", "Together these used 5.7 vCPU-minutes."]}}